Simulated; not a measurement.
{"formula": "Mg2GaSn", "space_group": "P4/mmm", "property": "Mössbauer parameters", "of": {"nucleus": "119Sn"}, "method": {"name": "r²SCAN", "program": "dft", "known_error": "In our tests its isomer shifts missed 27 measured ones by 0.12 mm/s on average, and its splittings were typically a quarter off, and too large for tin(II)."}, "notes": ["The parameters are for atoms at rest. Velocities are for the γ ray of 23.87 keV. The splitting has the sign of eQVzz, for the excited level's tabulated quadrupole moment Q of −132 mb (Stone, IAEA, INDC(NDS)-0833, 2021).", "The isomer shift is against CaSnO₃ or SnO₂, from the density at the nucleus by a straight line that is fitted to the measured shifts of 27 sites. How well it ranks similar crystals hasn't been tested.", "Spin–orbit coupling is left out, which can move the gradients at and beside Sn. In our tests it moved some heavy elements' by next to nothing, and Bi's in Bi₂Se₃ by over half.", "The remaining notes are on the crystal's structure and ground state.", "r²SCAN puts grey tin, the reference for Sn, about 0.1 eV per atom too far below white tin, the metal (against the real difference in Mehl et al., arXiv:2010.07168). So a metal's formation energy can be about 0.1 eV too high for each Sn atom, as our fit to measured intermetallics also finds, with a wide scatter. That changes its energy above the hull only where elemental Sn is a competing phase."], "values": {"sites": {"Sn": {"isomer_shift_mm_per_s": 2.22, "quadrupole_splitting_mm_per_s": 0.79, "Vzz_1e21_V_per_m2": -9.53, "asymmetry": 0, "Vzz_axis": "along c"}}}, "structure": {"cell": {"a": 4.486, "c": 4.18}, "sites": [["Mg", "2e", 0, 0.5, 0.5], ["Ga", "1a", 0, 0, 0], ["Sn", "1c", 0.5, 0.5, 0]], "relaxed_in": "r²SCAN", "starting_structure": "a calculated one from the Alexandria database"}, "ground_state": {"method": "r²SCAN", "program": "dft", "energy_above_hull_meV_per_atom": 105, "magnetic_order": "none"}, "notes_on_the_results": {"notes": ["By Löwdin's projections, Sn's valence shell holds 1.63 s and 3.43 p electrons, of which the p orbital along the axis of Vzz holds 1.36 electrons, and the two across it 1.04 each on average. These counts move charge from anions to cations, so they compare only between sites with like neighbours, and to about 0.03 electron. In our tests such counts followed large changes of a gradient, but not always those of about 10%. In a few test crystals an s electron was worth about +3.6 mm/s of shift, and a p electron −0.4."]}, "run_times": {"this_property": ["r²SCAN single point with electric field gradients (4 atoms, 11,664 k-points): 7 s on 16 vCPUs (AMD EPYC).", "r²SCAN single point with electric field gradients (4 atoms, 4,536 k-points): 28 s on 4 vCPUs (Intel Xeon).", "r²SCAN single point (4 atoms, 2,592 k-points): 22 s on 4 vCPUs (Intel Xeon).", "Together these used 5.2 vCPU-minutes."]}}